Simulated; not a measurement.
{"formula": "Li5PS4Cl2", "space_group": "Amm2", "property": "electric field gradients and quadrupole couplings", "method": {"name": "r²SCAN", "program": "dft", "known_error": "In our tests on 74 crystals, 83 quadrupole couplings of various elements lay typically 10% from the measured ones, and within 25% four times in five, though small ones can be far off."}, "notes": ["The gradients are for atoms at rest. Vzz is the tensor's principal value of largest size. A coupling is the size of eQVzz/h, for the isotope's tabulated quadrupole moment Q (Stone, IAEA, INDC(NDS)-0833, 2021). A site's number counts its element's sites in the structure's order.", "The remaining notes are on the crystal's structure and ground state.", "The gap in r²SCAN is typically 20 to 30% too narrow, by our tests."], "structure": {"cell": {"a": 7.181, "b": 10.397, "c": 5.97}, "sites": [["Li", "2a", 0, 0, 0], ["Li", "8f", 0.254, 0.1926, 0.4868], ["P", "2b", 0.5, 0, 0.9434], ["S", "4c", 0.2673, 0, 0.7431], ["S", "4e", 0.5, 0.1601, 0.1456], ["Cl", "4d", 0, 0.1767, 0.2341]], "relaxed_in": "r²SCAN", "starting_structure": "a calculated one from the Materials Project"}, "values": {"sites": {"Li1": {"Vzz_1e21_V_per_m2": -0.009, "asymmetry": 0.04, "isotope": "7Li", "quadrupole_coupling_size_MHz": 0.0086, "highest_NQR_line_MHz": 0.0043}, "Li2": {"Vzz_1e21_V_per_m2": -0.084, "asymmetry": 0.38, "isotope": "7Li", "quadrupole_coupling_size_MHz": 0.081, "highest_NQR_line_MHz": 0.042}, "P": {"Vzz_1e21_V_per_m2": 0.3, "asymmetry": 0.28}, "S1": {"Vzz_1e21_V_per_m2": 19.7, "asymmetry": 0.04, "isotope": "33S", "quadrupole_coupling_size_MHz": 33.1, "highest_NQR_line_MHz": 16.5}, "S2": {"Vzz_1e21_V_per_m2": 20.2, "asymmetry": 0.0, "isotope": "33S", "quadrupole_coupling_size_MHz": 33.9, "highest_NQR_line_MHz": 17.0}, "Cl": {"Vzz_1e21_V_per_m2": 1.68, "asymmetry": 0.53, "Vzz_axis": "along a", "isotope": "35Cl", "quadrupole_coupling_size_MHz": 3.32, "highest_NQR_line_MHz": 1.73}}}, "ground_state": {"method": "r²SCAN", "program": "dft", "energy_above_hull_meV_per_atom": 19, "magnetic_order": "none"}, "notes_on_the_results": {"notes": ["By Löwdin's projections, Cl's p orbital along the axis of Vzz holds 1.92 electrons, and the two across it 1.93 each on average. These counts move charge from anions to cations, so they compare only between sites with like neighbours, and to about 0.03 electron. In our tests an imbalance of under 0.2 electron followed the gradient poorly."]}, "run_times": {"this_property": ["r²SCAN single point with electric field gradients (12 atoms, 180 k-points): 9 s on 4 vCPUs (Intel Xeon).", "r²SCAN single point (12 atoms, 180 k-points): 25 s on 4 vCPUs (Intel Xeon).", "Together these used 2.3 vCPU-minutes."]}}